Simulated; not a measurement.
{"formula": "TaW7", "space_group": "Im-3m", "property": "dilute substitutional solute", "of": {"solute": "Mn"}, "method": {"name": "r²SCAN supercell, relaxed in a fixed cell and corrected for its strain", "program": "dft", "known_error": "In pure non-magnetic metals, plain r²SCAN missed 22 measured heats of solution by 0.13 eV on average and up to 0.5, 32 changes of volume by 0.6 Å³ and up to 3.8, with transition metals' the worst, and 18 bindings with a vacancy by 0.07 eV and up to 0.2, and all three heats at saturation were 0.3 to 0.7 eV too high; no compound was checked."}, "notes": ["One atom of Mn took the place of one of Ta or W in a supercell of 64 atoms that repeats every 11.0 Å, and the atoms were relaxed in the fixed cell. Each of three unlike sites was calculated.", "No site between the atoms was calculated. Each relaxation kept its starting symmetry, so a lower form with less would have been missed. Zero-point motion and the entropy of vibrations are left out.", "An element's sites are numbered in the order in which the structure lists them.", "The values leave out spin–orbit coupling."], "caution": "Some of these results are doubtful; see the notes after them.", "structure": {"cell": {"a": 6.361}, "sites": [["Ta", "2a", 0, 0, 0], ["W", "6b", 0, 0.5, 0.5], ["W", "8c", 0.25, 0.25, 0.25]], "relaxed_in": "r²SCAN", "starting_structure": "an ordered model of a disordered alloy, made by putting other elements into a structure from the Materials Project or the Crystallography Open Database and relaxing it with the learned potential PET-OMat"}, "values": {"replaces": "Ta", "heat_of_solution_from_its_element_eV": 0.9, "chemical_potential_of_the_replaced_atom_for_that_heat_from_its_element_eV": -0.45, "heat_of_solution_at_saturation_eV": 0.9, "change_of_volume_Å3_per_solute_atom": -4.2, "solute_moment_μB": 2.9}, "ground_state": {"method": "r²SCAN", "program": "dft", "energy_above_hull_meV_per_atom": 2, "magnetic_order": "none"}, "notes_on_the_results": {"notes": ["Its heat of solution on Ta is 0.90 eV, counted from antiferromagnetic δ-Mn (space group Im-3m, lower in r²SCAN than its usual form). That is for the growth of the host that favours the solute most, with a chemical potential, counted from the element at 0 K, of −0.45 eV for Ta, in equilibrium with elemental W. It would be 0.94 eV on W2 and 1.01 eV on W1, in the growth that favours each. None of the compounds of Mn that were calculated would form first in that growth, so the heat at saturation is the same. The higher that is, the less dissolves.", "Relaxing moves the nearest atoms: 14 W by 0.03 Å inwards on average. By the cell's stress and the host's bulk modulus, each atom of Mn would shrink the crystal by 4.2 Å³, or 26% of a mean atom's volume. For the fixed cell's strain, 0.01 eV has been taken off its energy there. The Mn has a moment of 2.90 μB. A real solute's may fluctuate or be screened, which this calculation can't show, and its size and heat depend on it. The cell has a net moment of 2.11 μB, along the solute's."]}, "run_times": {"this_property": ["Choice of a supercell: 2 s on 16 vCPUs (Intel Xeon).", "r²SCAN single point, 3 runs (8 atoms, 12×12×12 k-mesh): 11 to 14 s each on 4 vCPUs (AMD EPYC), summing to 38 s.", "r²SCAN single point, 6 runs (64 atoms, spin-polarised): from 30 s (3×3×3 k-mesh) to 3.4 min (6×6×6 k-mesh) on 16 vCPUs (AMD EPYC), summing to 11 min.", "r²SCAN relaxation in a fixed cell, 9 runs (64 atoms, 3×3×3 k-mesh): from 17 s (3 steps) to 81 s (spin-polarised, 5 steps) on 16 vCPUs (AMD EPYC), summing to 6.6 min.", "Together these used 4.6 vCPU-hours.", "Its runs, timed or not, include those on the perfect crystal, but not any shared ones behind its elements' energies and its competing phases."]}}